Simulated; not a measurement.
{"property": "capture of carriers at a defect's level", "host": "bixbyite In₂O₃", "formula": "In2O3", "space_group": "Ia-3", "defect": "an interstitial O next to an interstitial O", "symbol": "O_i–O_i", "level": "(+2/+1)", "method": "Every value is calculated by DFT, and not measured, in our plane-wave PAW DFT code. Each is under its method's name: the screened hybrid HSE06; DD-r²SCAN, which is r²SCAN with a share of 1/ε∞ = 0.232 of unscreened exact exchange; the middle-range hybrid HISS; or plain r²SCAN, whose gap is too narrow. The cell has 160 sites, on r²SCAN's lattice, with one mean-value k-point and smooth cutoffs centred on 510 eV (HSE06 and HISS) and 540 eV (DD-r²SCAN and r²SCAN). Each charge's start came from a search of many sites, shapes and spins in r²SCAN and HSE06, on an earlier build. HSE06 relaxed those starts. To find two states that a downhill path joins, one charge's structure is then given the other charge and relaxed. Each method relaxed both states at those spins, and followed each along the line through the minima, with closed shells kept unpolarised. Lower electronic states were searched for at both minima's structures, and not at the other points. The points take a looser SCF tolerance than the default, which moved a test's energy by under 0.2 meV. Where the carrier leaves its orbital on the defect, the difference of the two curves is extended as a straight line. Levels have Kumagai and Oba's correction (Phys. Rev. B 89, 195205), and count from that method's own band edges. The ions beyond the cell are added, as a second vibration that a point charge displaces, to the relaxation energies, Huang–Rhys factors, light, barriers and cross-sections. Cross-sections follow Alkauskas, Yan and Van de Walle (Phys. Rev. B 90, 075202), on each method's anharmonic curves. All take HSE06's electron–phonon coupling with the bands within 26 meV of the edge, uncorrected for the cell's charge, and a point charge's Sommerfeld factor at HSE06's harmonic mean mass. That analysis is by our own code. There is no spin–orbit coupling, dispersion term, vibrational entropy or narrowing of the gap by vibrations.", "lab_check": {"result": "This kind missed most of the marks that were set before it was compared with measurements. Only its levels passed. The figures are HSE06's, mostly for Si, Ge and GaN, and no gate oxide or silicon nitride was checked.", "levels": "Passed in HSE06 and DD-r²SCAN, and missed in the other two. 55 of 57 were found, and missed by 0.13 eV on average (10% of the gap), and by up to 0.67. DD-r²SCAN's missed by 0.13, HISS's by 0.18 and r²SCAN's by 0.28. Differences within a host missed by 0.14 eV, which is 90% of their mean size, though those over 0.2 eV had the right sign in 93% of pairs. The only three in oxides (Ga₂O₃ and ZnO) were all about 0.4 eV too shallow (34 to 71% of their depth). HSE06's gaps of GaN and AlN are 8% too narrow, and the other hybrids' 5 to 16% too wide. Oxides' gaps may be further off.", "relaxation_energies": "Missed. 20 were too large by 0.17 eV on average (53% of the measured mean), as an offset and not a factor, and the other hybrids' were larger still. In GaN about 0.07 eV of that comes from how the measured ones are defined. Changes within a host were good to 28%, and those over 0.1 eV had the right sign in 96% of pairs. Ten phonon energies were 37% too low, largely as they leave out the ions beyond the cell.", "light": "Missed. All 16 energies were too low, by 0.45 eV on average (17%; DD-r²SCAN's missed by 12% and HISS's by 11%) and by up to 1.3 in ZnO, though changes over 0.2 eV within a host all had the right sign. Ten widths in GaN were within 11% on average, but their order was unreliable.", "cross_sections": "Missed badly. 30 of 44 got a value. The 16 that release under three times their relaxation energy were off by a median factor of 10, and by up to 10⁵. The other 14 were off by a median factor of about 6,000, and by up to 10¹⁰ or more, nearly all too low, as were all 7 at attractive centres.", "barriers": "Missed. The cross-sections' own had a value for only 11, which missed by 0.02 eV on average, or as much as their size. Of the 16 classical barriers on the curves, 8 were under 0.1 eV, and the rest were 0.12 to 2.3 eV. So a high barrier or a small cross-section here doesn't show that the real capture is slow."}, "known_error": "A random sample, of 69 levels of 25 defects, was repeated in HSE06 in a cell about twice as large, at one k-point. In gaps over 2 eV the levels moved by 0.3% of the gap on average, the relaxation energies by 1.5% of their mean and the barriers by 5% of theirs. In narrower gaps those were 1.3%, 7% and 27%, the last mostly in a few cases. Cross-sections typically moved under twofold, but at worst by over 10⁵ (in Ge). By the later, fuller set of those repeats, about one in nine distances between the minima, and one in seven Huang–Rhys factors, moved by 10% or more. Searching 26 crossings in all coordinates changed their barriers by about 20% of their mean, and lowered 5 by over 0.1 eV. In a small cell, VASP's HSE06 repeated 172 sums of the two relaxation energies to 0.3% of their mean in the wider gaps, and to 0.5% in the narrower. In one more it ended in another electronic state, and was 55% higher. A barrier that rests on an extended curve is rough. Searching 61 defects again, with three times the random moves, found a lower state at 7 of their 183 stable charges (4%).", "definitions": "Q is the mass-weighted distance along the straight line from the higher charge's minimum (x = 0) to the lower's (x = 1). A charge's relaxation energy is its energy at the other's structure above its own minimum. Its phonon energy is from the cell's curvature along Q about that minimum, and its Huang–Rhys factor counts the phonons in its relaxation. A barrier on the curves is the least classical energy at which the two states meet, with the carrier at its band's edge. Tunnelling or a crossing off the line can make a real activation energy far lower, and a repulsive centre's field adds to it. Marcus's is (released − λ)²/4λ, for the mean relaxation energy λ, where the two are within twofold. A capture is inverted if it releases more than the final charge's relaxation energy. Light's energies are vertical ones, between the level and that band's edge. They're given where they lie in the gap and both charges keep the carrier on the defect, and don't show that it glows. A width is at half height, for a Gaussian. It takes one vibration along the line for all those in the cell, and so is narrower than they would give wherever soft and stiff ones both take part. A cross-section is for direct capture by many phonons alone, into one final structure, and is the coefficient over √(3kT/m), with the density-of-states mass. It leaves out capture through excited or hydrogen-like states, other vibrations, Auger capture and light, so a real one can be far larger. The carrier is taken to be in its band, though many oxides trap holes by themselves. A host's atom between the sites, with an empty site beside it, has sometimes just swung aside by about 1 Å, with its bonds whole. A small v is a vacancy.", "notes_with_values_in_HSE06_unless_they_name_another_method": ["In this host HSE06 traps a hole with no defect, about 0.12 eV from its band's edge. So a defect binds one only by as much as its level is deeper than that.", "Some of these results are doubtful; see the notes after them."], "band_gap_eV": {"HSE06": 2.6, "DD-r²SCAN": 3.52, "HISS": 3.55, "r²SCAN": 1.67}, "level_above_valence_band_eV": {"HSE06": 0.01, "DD-r²SCAN": 0.25, "HISS": 0.3, "r²SCAN": -0.51}, "distance_between_the_minima_u½Å": {"HSE06": 5.58, "DD-r²SCAN": 5.59, "HISS": 5.79, "r²SCAN": 0.72}, "longest_move_of_an_atom_Å": {"HSE06": 0.79, "DD-r²SCAN": 0.81, "HISS": 0.85, "r²SCAN": 0.04}, "part_of_each_relaxation_energy_from_ions_beyond_the_cell_eV": 0.22, "states": [{"charge": 2, "net_spin_μB": 0, "structure_in_HSE06": "One O lies between the sites, with 2 O at 1.40 to 1.45 Å and 1 In at 2.26 Å. One O lies between the sites, with 2 O at 1.40 to 1.45 Å and 1 In at 2.26 Å. Those two atoms are 1.45 Å apart. Of the host's other atoms, these have drawn apart: In–O from 2.21 to 3.05 Å and In–O from 2.21 to 3.08 Å.", "relaxation_is_a_rough_one_from_an_extended_curve_in": "HSE06", "relaxation_energy_eV": {"HSE06": 1.28, "DD-r²SCAN": 1.37, "HISS": 1.8, "r²SCAN": 0.26}, "phonon_energy_meV": {"HSE06": 56, "DD-r²SCAN": 60, "HISS": 73, "r²SCAN": 24}, "Huang_Rhys_factor": {"HSE06": 22.0, "DD-r²SCAN": 22.0, "HISS": 25.0, "r²SCAN": 4.6}}, {"charge": 1, "net_spin_μB": 1, "structure_in_HSE06": "One O lies between the sites, with 1 O at 1.45 Å and 2 In at 2.08 to 2.24 Å. One O lies 0.92 Å from a 4-fold site of O, with 1 O at 1.31 Å and 2 In at 2.20 to 2.31 Å. Those two atoms are 2.64 Å apart. Of the host's other atoms, these have drawn apart: In–O from 2.21 to 3.01 Å and In–O from 2.21 to 3.07 Å.", "relaxation_is_a_rough_one_from_an_extended_curve_in": "HSE06, DD-r²SCAN and HISS", "relaxation_energy_eV": {"HSE06": 3.98, "DD-r²SCAN": 4.23, "HISS": 5.08, "r²SCAN": 0.29}, "phonon_energy_meV": {"HSE06": 25, "DD-r²SCAN": 26, "HISS": 28, "r²SCAN": 32}, "Huang_Rhys_factor": {"HSE06": 150.0, "DD-r²SCAN": 160.0, "HISS": 180.0, "r²SCAN": 5.1}}], "electron_capture": {"reaction": "O_i–O_i(+2) + e⁻ → O_i–O_i(+1)", "centre": "attractive", "energy_released_eV": {"HSE06": 2.59, "DD-r²SCAN": 3.27, "HISS": 3.25, "r²SCAN": 2.18}, "barrier_rests_on_an_extended_curve_in": "DD-r²SCAN and r²SCAN", "barrier_on_the_curves_eV": {"HSE06": 0.08, "DD-r²SCAN": 0.05}, "Marcus's_barrier_eV": {"r²SCAN": "over 2.5"}, "no_cross_section": "No usable electron–phonon coupling was obtained."}, "hole_capture": {"reaction": "O_i–O_i(+1) + h⁺ → O_i–O_i(+2)", "centre": "repulsive", "energy_released_eV": {"HSE06": 0.01, "DD-r²SCAN": 0.25, "HISS": 0.3, "r²SCAN": -0.51}, "Marcus's_barrier_eV": {"r²SCAN": 0.56}, "no_cross_section": "No usable electron–phonon coupling was obtained."}, "agreement_between_methods": {"the_level_lies": {"in the gap's lower half": "HSE06, DD-r²SCAN and HISS", "outside the gap": "r²SCAN"}, "the_lower_barrier_on_the_curves_is": {"the electron's": "HSE06, DD-r²SCAN and HISS", "the hole's": "r²SCAN"}, "the_electron's_capture_is": {"not inverted": "HSE06, DD-r²SCAN and HISS", "inverted": "r²SCAN"}, "the_hole's_capture_is": {"not inverted": "HSE06, DD-r²SCAN, HISS and r²SCAN"}, "range_of_λ_among_the_hybrids_as_percent_of_its_mean": 27}, "atoms_in_HSE06": {"orbital_that_takes_the_carrier": "By Löwdin's projections at x = 0.43 and one k-point, which can make like atoms differ, it has 35% on O2 (mostly p), 29% on O1 (mostly p), 15% on O4 (mostly p) and 9% on O3 (mostly p), and 1% on the half of the atoms that is furthest from the defect.", "bonds_and_near_distances_that_change_most_Å_from_+2_to_+1": ["O1–O2 1.455 → 2.639", "In4–O1 2.555 → 2.245", "In3–O2 2.496 → 2.199", "In5–O3 2.338 → 2.154", "In2–O1 2.264 → 2.083", "In2–O4 2.436 → 2.584"], "columns": "atom | place at x = 0, in Å from the defect's middle | move to x = 1, in Å | moments at x = 0 and 1, in μB | Bader charges likewise", "nearest_atoms": ["O1 | -0.59 0.34 0.26 | -0.39 0.05 0.14 | 0.00 0.02 | -0.15 -0.68", "O2 | 0.59 -0.34 -0.26 | 0.67 -0.35 -0.22 | 0.00 0.54 | -0.18 -0.34", "O3 | -1.63 -0.60 0.27 | -0.20 -0.20 0.02 | 0.00 0.00 | -0.62 -0.75", "O4 | 0.88 -1.27 0.74 | 0.19 -0.15 -0.15 | 0.00 0.35 | -0.62 -0.48", "In1 | -0.48 -2.21 -0.92 | -0.04 0.12 0.03 | 0.00 0.01 | 1.99 2.01", "In2 | 0.35 0.51 2.31 | -0.15 -0.03 -0.21 | 0.00 0.01 | 1.95 1.96", "In3 | 2.79 0.84 -0.43 | 0.05 0.01 -0.03 | 0.00 0.01 | 1.96 1.97", "O5 | 1.35 1.78 0.96 | -0.03 0.00 -0.08 | 0.00 0.01 | -1.29 -1.30", "In4 | -2.60 0.67 -1.28 | 0.06 0.02 0.09 | 0.00 0.00 | 1.98 2.02", "O6 | -1.14 -0.63 -2.35 | 0.00 0.04 0.00 | 0.00 0.00 | -1.30 -1.30", "In5 | -2.45 -2.01 1.94 | -0.04 -0.01 -0.01 | 0.00 0.00 | 1.98 1.99"]}, "curves_in_HSE06": {"columns": "x | Q in u½Å | the cell's energy in eV above its own minimum, of O_i–O_i(+2) | of O_i–O_i(+1). Brackets mark a point that the curve leaves out, as one charge's electrons are changing their state there or before it, and a dash one that wasn't obtained.", "points": ["-0.28 | -1.54 | 1.620 | (4.376)", "-0.19 | -1.06 | 0.566 | (3.323)", "0.00 | 0.00 | 0.000 | (2.763)", "0.14 | 0.80 | 0.100 | 2.311", "0.29 | 1.59 | 0.273 | 1.265", "0.43 | 2.39 | 0.452 | 0.704", "0.57 | 3.19 | 0.620 | 0.386", "0.71 | 3.98 | 0.765 | 0.180", "0.86 | 4.78 | 0.890 | 0.048", "1.00 | 5.58 | (1.009) | 0.000", "1.25 | 6.96 | (1.255) | 0.152", "1.49 | 8.32 | (1.661) | 0.602", "1.75 | 9.76 | (2.371) | 1.403", "2.02 | 11.25 | – | 2.561"]}, "host_crystal": {"primitive_cell_Å": ["5.0785 5.0785 5.0785", "5.0785 -5.0785 -5.0785", "-5.0785 5.0785 -5.0785"], "supercell_matrix": [[-1, 1, 0], [-1, -1, -2], [-1, -2, -1]], "nearest_image_Å": 14.4, "means_over_directions_in_r²SCAN": {"optical_permittivity": 4.31, "static_permittivity": 10.5, "mean_longitudinal_optical_phonon_meV": 70}, "masses_of_one_band_and_valley_in_HSE06": {"electron": {"density_of_states": 0.22, "harmonic_mean": 0.22}, "hole": {"density_of_states": 5.0, "harmonic_mean": 4.4}}}, "notes_on_the_results": {"notes_with_values_in_HSE06_unless_they_name_another_method": ["This O_i–O_i(+2) lies 0.68 eV above the lowest that was found at that charge, and so is metastable. The level between the two charges' lowest states is at 0.69 eV from the valence band's edge.", "At its own structure O_i–O_i(+2) has a lower electronic state than the one whose values are given: by 0.22 eV in r²SCAN (net spin 2 μB).", "At the other charge's structure O_i–O_i(+2) has a lower electronic state than the one whose values are given: by 0.85 eV in DD-r²SCAN (net spin 2 μB), 1.04 eV in HISS (net spin 2 μB) and 0.21 eV in r²SCAN (net spin 2 μB).", "In the search for starts this pair at +2 lay above its separated parts at every Fermi level, so there it isn't bound, and would last only while they can't move.", "In HSE06, DD-r²SCAN and HISS an atom moves by over 0.6 Å, so one straight vibration describes the change only roughly.", "In r²SCAN an atom ended over 0.25 Å from its start, so the values are for another structure than HSE06's.", "In r²SCAN the level lies outside the gap, so one of the two charges would give up its carrier to a band.", "With no defect, this host traps two holes in HSE06 as an O–O bond, and this level is little deeper than that, if at all. "]}, "run_times": ["HSE06 relaxation and search for lower electronic states in our DFT code, 4 runs (162 atoms): 22 to 37 s each on one H100.", "HSE06 in our DFT code: both charges' relaxations, the points of both curves, and the searches for lower electronic states (162 atoms): 310 s on one H100.", "HSE06 relaxation of the perfect supercell, and band edges in the primitive cell, in our DFT code (160 atoms): 18 s on one H200.", "DD-r²SCAN in our DFT code: both charges' relaxations, the points of both curves, and the searches for lower electronic states (162 atoms): 415 s on one H100.", "DD-r²SCAN relaxation of the perfect supercell, and band edges in the primitive cell, in our DFT code (160 atoms): 17 s on one H100.", "HISS in our DFT code: both charges' relaxations, the points of both curves, and the searches for lower electronic states (162 atoms): 414 s on one H100.", "HISS relaxation of the perfect supercell, and band edges in the primitive cell, in our DFT code (160 atoms): 38 s on one H200.", "r²SCAN in our DFT code: both charges' relaxations, the points of both curves, and the searches for lower electronic states (162 atoms): 1,729 s on 32 vCPUs (AMD EPYC 9755).", "r²SCAN relaxation of the perfect supercell, and band edges in the primitive cell, in our DFT code (160 atoms): 28 s on 32 vCPUs (AMD EPYC)."]}